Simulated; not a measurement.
{"formula": "MgFe2SbO6", "space_group": "P1", "property": "electric field gradients and quadrupole couplings", "method": {"name": "r²SCAN+U (U = 2.5 eV on Fe)", "program": "dft", "known_error": "In our tests on 74 crystals, none a known magnet or with a U, 83 quadrupole couplings lay typically 10% from the measured ones, but small ones can be far off, and in four salts with nearly degenerate d orbitals Fe's Mössbauer splittings were mostly 1.6 to 3 times too large."}, "notes": ["The gradients are for atoms at rest. Vzz is the tensor's principal value of largest size. A coupling is the size of eQVzz/h, for the isotope's tabulated quadrupole moment Q (Stone, IAEA, INDC(NDS)-0833, 2021). A site's number counts its element's sites in the structure's order.", "Spin–orbit coupling is left out, which can move the gradients at and beside Sb. In our tests it moved some heavy elements' by next to nothing, and Bi's in Bi₂Se₃ by over half.", "The gradients are those of the magnetic state, whose order, uneven filling of the orbitals or slight distortion can give a site a gradient or an asymmetry that the structure's symmetry forbids. Where it makes a site's atoms differ, the largest is given. An NQR line leaves out the hyperfine field of that order, which would split it.", "The remaining notes are on the crystal's structure and ground state.", "In our tests on oxides, the gap in r²SCAN with a U missed measured ones by 0.5 eV on average, and was about as often too wide as too narrow.", "r²SCAN+U can choose the wrong magnetic order, or give one to a crystal that really has none.", "With a U, an order of the d orbitals can distort a crystal far more than it really does."], "caution": "Some of these results are doubtful; see the notes after them.", "values": {"sites": {"Mg": {"Vzz_1e21_V_per_m2": 0.67, "asymmetry": 0.24, "isotope": "25Mg", "quadrupole_coupling_size_MHz": 3.23, "highest_NQR_line_MHz": 0.958}, "Fe1": {"Vzz_1e21_V_per_m2": 16.8, "asymmetry": 0.21}, "Fe2": {"Vzz_1e21_V_per_m2": 2.2, "asymmetry": 0.38}, "Sb": {"Vzz_1e21_V_per_m2": -1.89, "asymmetry": 0.29, "Vzz_axis": "towards a neighbouring O", "isotope": "121Sb", "quadrupole_coupling_size_MHz": 24.8, "highest_NQR_line_MHz": 7.32}, "O1": {"Vzz_1e21_V_per_m2": 8.38, "asymmetry": 0.68, "isotope": "17O", "quadrupole_coupling_size_MHz": 5.19, "highest_NQR_line_MHz": 1.45}, "O2": {"Vzz_1e21_V_per_m2": -5.81, "asymmetry": 0.91, "isotope": "17O", "quadrupole_coupling_size_MHz": 3.59, "highest_NQR_line_MHz": 0.966}, "O3": {"Vzz_1e21_V_per_m2": 7.94, "asymmetry": 0.72, "isotope": "17O", "quadrupole_coupling_size_MHz": 4.91, "highest_NQR_line_MHz": 1.36}, "O4": {"Vzz_1e21_V_per_m2": -5.75, "asymmetry": 0.8, "isotope": "17O", "quadrupole_coupling_size_MHz": 3.56, "highest_NQR_line_MHz": 0.972}, "O5": {"Vzz_1e21_V_per_m2": 8.43, "asymmetry": 0.65, "isotope": "17O", "quadrupole_coupling_size_MHz": 5.22, "highest_NQR_line_MHz": 1.46}, "O6": {"Vzz_1e21_V_per_m2": -5.62, "asymmetry": 0.8, "isotope": "17O", "quadrupole_coupling_size_MHz": 3.48, "highest_NQR_line_MHz": 0.951}}}, "structure": {"cell": {"a": 5.172, "b": 5.215, "c": 5.487, "alpha": 61.87, "beta": 62.41, "gamma": 60.36}, "sites": [["Mg", "1a", 0, 0, 0], ["Fe", "1a", 0.2135, 0.2055, 0.3613], ["Fe", "1a", 0.7096, 0.7097, 0.8688], ["Sb", "1a", 0.5047, 0.5047, 0.4846], ["O", "1a", 0.1153, 0.7743, 0.6918], ["O", "1a", 0.3134, 0.6106, 0.1888], ["O", "1a", 0.4134, 0.1139, 0.6874], ["O", "1a", 0.6157, 0.8828, 0.1936], ["O", "1a", 0.7769, 0.415, 0.696], ["O", "1a", 0.8898, 0.305, 0.1978]], "relaxed_in": "r²SCAN+U (U = 2.5 eV on Fe)", "starting_structure": "a calculated one from the Alexandria database"}, "ground_state": {"method": "r²SCAN+U", "program": "dft", "energy_above_hull_meV_per_atom": 43, "magnetic_order": "ferrimagnetic"}, "notes_on_the_results": {"notes": ["By Löwdin's projections, Sb's p orbital along the axis of Vzz holds 0.60 electrons, and the two across it 0.60 each on average. These counts move charge from anions to cations, so they compare only between sites with like neighbours, and to about 0.03 electron. In our tests an imbalance of under 0.2 electron followed the gradient poorly.", "Where the asymmetry is near 1, Vzz's sign and axis say little.", "The remaining notes are on the crystal's structure and ground state.", "The crystal's structure is within 0.1 Å of space group R3.", "The crystal's relaxation began in space group R3 with 10 atoms in the primitive cell, and didn't keep that symmetry.", "The electrons with a U may settle in several states, and this is the lowest that a search found in this cell."]}, "run_times": {"this_property": ["r²SCAN+U single point with electric field gradients (10 atoms, 7×7×7 k-mesh, spin-polarised): 33 s on 16 vCPUs (AMD EPYC).", "r²SCAN+U single point (10 atoms, 7×7×7 k-mesh, spin-polarised): 44 s on 16 vCPUs (AMD EPYC).", "Together these used 21 vCPU-minutes."]}}